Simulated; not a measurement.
{"formula": "Rb2Tl2SnBr6", "space_group": "C2/m", "property": "band gap", "method": {"name": "HSE06, without phonons or spin–orbit coupling, but for the values that name the coupling", "program": "dft", "known_error": "In our tests on ten halides of Tl or Pb, HSE06 without spin–orbit coupling missed the measured gap by 0.3 eV on average, either way."}, "notes": ["HSE06's band edges were sought on its k-mesh, at points where the ground state's bands lie at or near their edges, and where its own levels pointed to a narrower gap. So a place that symmetry doesn't fix is usually taken from those bands, and is only rough.", "The change that spin–orbit coupling makes to the gap is from HSE06 made self-consistent with it.", "In our tests on five halides of Tl or Pb, HSE06's gap with the coupling was 0.4 to 1.0 eV narrower than the measured one.", "Coordinates of k are in the reciprocal axes of the conventional cell."], "structure": {"cell": {"a": 8.532, "b": 13.721, "c": 7.676, "beta": 110.33}, "sites": [["Rb", "4g", 0, 0.3422, 0], ["Tl", "4h", 0, 0.1822, 0.5], ["Sn", "2a", 0, 0, 0], ["Br", "4i", 0.2024, 0, 0.7497], ["Br", "8j", 0.2277, 0.1524, 0.2352]], "relaxed_in": "r²SCAN+rVV10", "starting_structure": "a calculated one from the Alexandria database"}, "values": {"band_gap_eV": 3.2, "gap_type": "indirect", "valence_top_at": "near k = (0, 0.5, 0)", "conduction_bottom_at": "zone-boundary point k = (0, 1, 0)", "least_direct_gap_eV": 3.26, "least_direct_gap_at": "zone-boundary point k = (0, 1, 0)", "band_gap_with_spin_orbit_eV": 2.96, "least_direct_gap_with_spin_orbit_eV": 3.02}, "ground_state": {"method": "r²SCAN+rVV10", "program": "dft", "energy_above_hull_meV_per_atom": 59, "band_gap_eV": 2.76, "band_gap_with_spin_orbit_eV": 2.52, "magnetic_order": "none"}, "notes_on_the_results": {"notes": ["At their nearest, the two edges' k-points lie 0.23 Å⁻¹ apart."]}, "run_times": {"this_property": ["HSE06 single point with band energies, 2 runs (11 atoms): 13 s (3×3×3 k-mesh, bands at 8 k-points) and 16 s (12 k-points, bands at 1 k-point) on 16 vCPUs.", "HSE06+SOC single point with band energies (11 atoms, 12 k-points, bands at 1 k-point): 98 s on 16 vCPUs (Intel Xeon).", "Together these used 34 vCPU-minutes."]}}